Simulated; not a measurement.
{"formula": "Sc3PtIn2", "space_group": "Cmmm", "property": "plasma frequency and Fermi velocity", "method": {"name": "r²SCAN", "program": "The DFT code and BoltzTraP2 26.3.1", "known_error": "In our tests on 28 metals, its plasma frequencies missed the measured ones by 13% in the median and were mostly too high, most of all in the magnets Fe and FeSn, at 1.7 and 2.6 times the measured."}, "notes": ["BoltzTraP2 interpolated the bands from 980 irreducible k-points. The sums over the Fermi surface are at 300 K, without spin–orbit coupling. The plasma frequency is Drude's, unscreened. All electrons are taken to have one mean free path λ, which isn't calculated. Correlations that make electrons heavier are left out."], "structure": {"cell": {"a": 4.753, "b": 14.69, "c": 7.168}, "sites": [["Sc", "4k", 0, 0, 0.2459], ["Sc", "8n", 0, 0.3263, 0.2172], ["Pt", "4i", 0, 0.1403, 0], ["In", "2b", 0.5, 0, 0], ["In", "2c", 0.5, 0, 0.5], ["In", "4j", 0, 0.1686, 0.5]], "relaxed_in": "r²SCAN", "starting_structure": "a calculated one from the Alexandria database"}, "values": {"plasma_frequency_eV": 2.86, "rms_fermi_velocity_1e5_m_per_s": 3.17, "resistivity_times_mean_free_path_1e-16_ohm_m2": 20.9, "lowest_plasma_frequency_eV": 2.42, "highest_plasma_frequency_eV": 3.24, "resistivity_times_mean_free_path_along_best_axis_1e-16_ohm_m2": 18.3, "resistivity_times_mean_free_path_along_worst_axis_1e-16_ohm_m2": 25.9}, "ground_state": {"method": "r²SCAN", "program": "dft", "energy_above_hull_meV_per_atom": 59, "magnetic_order": "none"}, "notes_on_the_results": {"notes": ["The plasma frequency is 3.24 eV along c, 2.85 along a and 2.42 along b, with a root mean square of 2.86. On their own k-mesh, these sums have 0.65 states per eV and atom at the Fermi level.", "The resistivity times λ is 18.3 × 10⁻¹⁶ Ω m² along c, 19.7 along a and 25.9 along b, with a harmonic mean of 20.9."]}, "run_times": {"this_property": ["r²SCAN single point with band energies, 7 runs (12 atoms, 192 k-points): from 9 s (bands at 70 k-points) to 31 s (bands at 980 k-points) on 16 vCPUs, summing to 2.1 min.", "BoltzTraP2, band interpolation and Boltzmann transport, 4 runs (12 atoms, 6 bands): from 2 s (70 irreducible k-points) to 6 s (980 irreducible k-points) on 4 vCPUs (Intel Xeon), summing to 15 s.", "Together these used 34 vCPU-minutes."]}}